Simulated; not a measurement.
{"formula": "K2TlGaI4", "space_group": "P2/m", "property": "band gap", "method": {"name": "HSE06, without phonons or spin–orbit coupling, but for the values that name the coupling", "program": "dft", "known_error": "In our tests on ten halides of Tl or Pb, HSE06 without spin–orbit coupling missed the measured gap by 0.3 eV on average, either way."}, "notes": ["The change that spin–orbit coupling makes to the gap is from HSE06 made self-consistent with it.", "In our tests on five halides of Tl or Pb, HSE06's gap with the coupling was 0.4 to 1.0 eV narrower than the measured one.", "Coordinates of k are in the reciprocal axes of the conventional cell."], "structure": {"cell": {"a": 8.463, "b": 4.861, "c": 8.442, "beta": 109.31}, "sites": [["K", "1a", 0, 0, 0], ["K", "1f", 0, 0.5, 0.5], ["Tl", "1e", 0.5, 0.5, 0], ["Ga", "1g", 0.5, 0, 0.5], ["I", "2m", 0.2546, 0, 0.7422], ["I", "2n", 0.261, 0.5, 0.2625]], "relaxed_in": "r²SCAN+rVV10", "starting_structure": "a calculated one from the Alexandria database"}, "values": {"band_gap_eV": 3.58, "gap_type": "direct", "valence_top_at": "zone-boundary point k = (0.5, 0, 0)", "conduction_bottom_at": "zone-boundary point k = (0.5, 0, 0)", "least_direct_gap_eV": 3.58, "band_gap_with_spin_orbit_eV": 3.36, "least_direct_gap_with_spin_orbit_eV": 3.36}, "ground_state": {"method": "r²SCAN+rVV10", "program": "dft", "energy_above_hull_meV_per_atom": 68, "band_gap_eV": 3.15, "band_gap_with_spin_orbit_eV": 2.94, "magnetic_order": "none"}, "run_times": {"this_property": ["HSE06 single point with band energies, 2 runs (8 atoms): 13 s (16 k-points, bands at 4 k-points) and 18 s (12 k-points, bands at 1 k-point) on 16 vCPUs (Intel Xeon).", "HSE06+SOC single point with band energies (8 atoms, 12 k-points, bands at 1 k-point): 60 s on 16 vCPUs (Intel Xeon).", "Together these used 24 vCPU-minutes."]}}